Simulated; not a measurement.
{"series": "added S, on bare Cu(100)", "what_changes": "the coverage", "about": "These values are gathered from the members' own records, and the series may have further members that aren't given here. A pair of members is compared in the methods that have both. The methods disagree on it if two put it in opposite orders, each by more than any stated margin, and it's otherwise too close to tell if one is within that margin. Signs are counted likewise. A percentage is null where the mean size is within the margin. Agreement between methods doesn't show that they're right.", "quantities": [{"quantity": "the mean energy of 1/2 S₂(g) → S(surface), in eV", "methods_and_checks": ["r²SCAN+rVV10, on the lowest structures that a search on learned potentials and DFT's relaxations found. A mean or a change counts from the starting surface. RPBE and rev-vdW-DF2 are single points on the r²SCAN+rVV10 structures and lattice, and of those only rev-vdW-DF2 has dispersion. The cell keeps the untreated lattice, so a modified layer can be strained. Energies have no zero-point, thermal or spin–orbit terms, and none is a barrier. Against measurements, r²SCAN+rVV10 overbound atoms on metals by a mean 12% of their bonds (28% for halogens), where RPBE erred by 5%, and its shifts of levels were off by 38%. Both missed our marks."], "members": [{"member": "1.0 per nm², or 1/16 for each (1×1) cell of the unreconstructed face", "note": "The added atoms lie on the surface, and break none of its back bonds.", "r²SCAN+rVV10": -2.86, "RPBE": -1.97, "rev-vdW-DF2": -2.47}, {"member": "3.9 per nm², or 1/4 for each (1×1) cell of the unreconstructed face", "note": "The added atoms lie on the surface, and break none of its back bonds.", "r²SCAN+rVV10": -2.9, "RPBE": -2.04, "rev-vdW-DF2": -2.53}, {"member": "7.9 per nm², or 1/2 for each (1×1) cell of the unreconstructed face", "note": "The added atoms lie on the surface, and break none of its back bonds.", "r²SCAN+rVV10": -2.28, "RPBE": -1.42, "rev-vdW-DF2": -1.98}, {"member": "11.8 per nm², or 3/4 for each (1×1) cell of the unreconstructed face", "note": "Back bonds broken in the cell: 50. Added atoms that lie beneath a neighbour: 6. Atoms other than H, N, O, S and halogens that lie over 1.2 Å from the starting places that they best match: 12 Cu (up to 3.0 Å; 10 lifted by over 1.5 Å, and at most 3.0). With so many moved, another matching of the atoms could give far fewer broken and new bonds. New bonds among the surface's own atoms: 2 Cu–Cu.", "r²SCAN+rVV10": -1.83, "RPBE": -1.26, "rev-vdW-DF2": -1.66}, {"member": "15.8 per nm², or 1 for each (1×1) cell of the unreconstructed face", "note": "Back bonds broken in the cell: 76. Added atoms that lie beneath a neighbour: 8. Atoms other than H, N, O, S and halogens that lie over 1.2 Å from the starting places that they best match: 16 Cu (up to 3.8 Å; 12 lifted by over 1.5 Å, and at most 3.0). With so many moved, another matching of the atoms could give far fewer broken and new bonds. New bonds among the surface's own atoms: 4 Cu–Cu.", "r²SCAN+rVV10": -1.72, "RPBE": -1.07, "rev-vdW-DF2": -1.53}], "agreement": {"margin": 0.03, "all methods": {"on_each_member's_sign": {"agree": 5, "disagree": 0}, "on_each_pair's_order": {"agree": 10, "disagree": 0}}, "RPBE against r²SCAN+rVV10": {"on_each_member's_sign": {"agree": 5, "disagree": 0}, "on_each_pair's_order": {"agree": 10, "disagree": 0}, "mean_difference": 0.766, "mean_absolute_difference_as_percent_of_the_mean_size": 33.0, "mean_absolute_difference_in_changes_between_members_as_percent_of_their_mean_size": 25.1}, "rev-vdW-DF2 against r²SCAN+rVV10": {"on_each_member's_sign": {"agree": 5, "disagree": 0}, "on_each_pair's_order": {"agree": 10, "disagree": 0}, "mean_difference": 0.284, "mean_absolute_difference_as_percent_of_the_mean_size": 12.3, "mean_absolute_difference_in_changes_between_members_as_percent_of_their_mean_size": 18.3}}}, {"quantity": "the change of the work function, in eV", "methods_and_checks": [{"for": ["1.0 per nm², or 1/16 for each (1×1) cell of the unreconstructed face", "3.9 per nm², or 1/4 for each (1×1) cell of the unreconstructed face", "7.9 per nm², or 1/2 for each (1×1) cell of the unreconstructed face"], "about": "r²SCAN+rVV10, on the lowest structures that a search on learned potentials and DFT's relaxations found. A mean or a change counts from the starting surface. RPBE and rev-vdW-DF2 are single points on the r²SCAN+rVV10 structures and lattice, and of those only rev-vdW-DF2 has dispersion. The cell keeps the untreated lattice, so a modified layer can be strained. Energies have no zero-point, thermal or spin–orbit terms, and none is a barrier. Against measurements, r²SCAN+rVV10 overbound atoms on metals by a mean 12% of their bonds (28% for halogens), where RPBE erred by 5%, and its shifts of levels were off by 38%. Both missed our marks."}, {"for": ["11.8 per nm², or 3/4 for each (1×1) cell of the unreconstructed face", "15.8 per nm², or 1 for each (1×1) cell of the unreconstructed face"], "about": "r²SCAN+rVV10, on the lowest structures that a search on learned potentials and DFT's relaxations found. A mean or a change counts from the starting surface. RPBE and rev-vdW-DF2 are single points on the r²SCAN+rVV10 structures and lattice, and of those only rev-vdW-DF2 has dispersion. The cell keeps the untreated lattice, so a modified layer can be strained. Energies have no zero-point, thermal or spin–orbit terms, and none is a barrier. Against measurements, r²SCAN+rVV10 overbound atoms on metals by a mean 12% of their bonds (28% for halogens), where RPBE erred by 5%, and its shifts of levels were off by 38%. Both missed our marks. A rebuilt layer's shift of levels depends on the structure that its search ended in, which all the methods share. In 76 such layers a second search moved it by a mean 22% (0.24 eV) in r²SCAN+rVV10, and by up to 2 eV, with a change of sign. It moved 78 plain overlayers' shifts by a mean 4%, and seven of those by 0.05 to 0.5 eV."}], "members": [{"member": "1.0 per nm², or 1/16 for each (1×1) cell of the unreconstructed face", "r²SCAN+rVV10": 0.19, "RPBE": 0.19, "rev-vdW-DF2": 0.17}, {"member": "3.9 per nm², or 1/4 for each (1×1) cell of the unreconstructed face", "r²SCAN+rVV10": 0.71, "RPBE": 0.69, "rev-vdW-DF2": 0.6}, {"member": "7.9 per nm², or 1/2 for each (1×1) cell of the unreconstructed face", "r²SCAN+rVV10": 1.24, "RPBE": 1.18, "rev-vdW-DF2": 1.05}, {"member": "11.8 per nm², or 3/4 for each (1×1) cell of the unreconstructed face", "r²SCAN+rVV10": 0.84, "RPBE": 0.78, "rev-vdW-DF2": 0.7}, {"member": "15.8 per nm², or 1 for each (1×1) cell of the unreconstructed face", "r²SCAN+rVV10": 0.98, "RPBE": 0.91, "rev-vdW-DF2": 0.83}], "agreement": {"margin": 0.03, "all methods": {"on_each_member's_sign": {"agree": 5, "disagree": 0}, "on_each_pair's_order": {"agree": 10, "disagree": 0}}, "RPBE against r²SCAN+rVV10": {"on_each_member's_sign": {"agree": 5, "disagree": 0}, "on_each_pair's_order": {"agree": 10, "disagree": 0}, "mean_difference": -0.042, "mean_absolute_difference_as_percent_of_the_mean_size": 5.3, "mean_absolute_difference_in_changes_between_members_as_percent_of_their_mean_size": 7.6}, "rev-vdW-DF2 against r²SCAN+rVV10": {"on_each_member's_sign": {"agree": 5, "disagree": 0}, "on_each_pair's_order": {"agree": 10, "disagree": 0}, "mean_difference": -0.122, "mean_absolute_difference_as_percent_of_the_mean_size": 15.4, "mean_absolute_difference_in_changes_between_members_as_percent_of_their_mean_size": 16.0}}}, {"quantity": "the energy to take off Cu(g), in eV", "methods_and_checks": ["r²SCAN+rVV10. Each value is one local removal from the lowest structure that a search found, with ligands from within 5 Å. What stays behind was only relaxed, so a value is an upper bound, and can jump by several eV between members with the atom that was within reach and how well its hole heals. All the methods share those structures, so their agreement doesn't make such a jump a trend in etching. None has been checked against a measurement. RPBE and rev-vdW-DF2 are single points on the r²SCAN+rVV10 structures and lattice, and of those only rev-vdW-DF2 has dispersion. The cell keeps the untreated lattice, so a modified layer can be strained. Energies have no zero-point, thermal or spin–orbit terms, and none is a barrier."], "members": [{"member": "1.0 per nm², or 1/16 for each (1×1) cell of the unreconstructed face", "note": "Bonds cut: 8 Cu–Cu and 1 Cu–S.", "r²SCAN+rVV10": 4.97, "RPBE": 3.65, "rev-vdW-DF2": 4.31}, {"member": "3.9 per nm², or 1/4 for each (1×1) cell of the unreconstructed face", "note": "Bonds cut: 8 Cu–Cu and 1 Cu–S.", "r²SCAN+rVV10": 4.94, "RPBE": 3.58, "rev-vdW-DF2": 4.28}, {"member": "7.9 per nm², or 1/2 for each (1×1) cell of the unreconstructed face", "note": "Bonds cut: 8 Cu–Cu and 2 Cu–S.", "r²SCAN+rVV10": 5.0, "RPBE": 3.54, "rev-vdW-DF2": 4.24}, {"member": "11.8 per nm², or 3/4 for each (1×1) cell of the unreconstructed face", "note": "Bonds cut: 6 Cu–Cu and 3 Cu–S.", "r²SCAN+rVV10": 4.44, "RPBE": 3.14, "rev-vdW-DF2": 3.84}, {"member": "15.8 per nm², or 1 for each (1×1) cell of the unreconstructed face", "note": "Bonds cut: 3 Cu–Cu and 3 Cu–S.", "r²SCAN+rVV10": 4.32, "RPBE": 3.08, "rev-vdW-DF2": 3.72}], "agreement": {"margin": 0.03, "all methods": {"on_each_member's_sign": {"agree": 5, "disagree": 0}, "on_each_pair's_order": {"agree": 7, "disagree": 1, "too_close_to_tell": 2}}, "RPBE against r²SCAN+rVV10": {"on_each_member's_sign": {"agree": 5, "disagree": 0}, "on_each_pair's_order": {"agree": 7, "disagree": 1, "too_close_to_tell": 2}, "mean_difference": -1.34, "mean_absolute_difference_as_percent_of_the_mean_size": 28.2, "mean_absolute_difference_in_changes_between_members_as_percent_of_their_mean_size": 26.5}, "rev-vdW-DF2 against r²SCAN+rVV10": {"on_each_member's_sign": {"agree": 5, "disagree": 0}, "on_each_pair's_order": {"agree": 7, "disagree": 1, "too_close_to_tell": 2}, "mean_difference": -0.656, "mean_absolute_difference_as_percent_of_the_mean_size": 13.9, "mean_absolute_difference_in_changes_between_members_as_percent_of_their_mean_size": 20.1}}}]}